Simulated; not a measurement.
{"formula": "Ho2Ni2Sn", "space_group": "P4/mbm", "property": "Mössbauer parameters", "of": {"nucleus": "119Sn"}, "method": {"name": "r²SCAN", "program": "our DFT code", "known_error": "In our tests its isomer shifts missed 27 measured ones by 0.12 mm/s on average, and its splittings were typically a quarter off, and too large for tin(II)."}, "notes": ["The parameters are for atoms at rest. Velocities are for the γ ray of 23.87 keV. The splitting has the sign of eQVzz, for the excited level's tabulated quadrupole moment Q of −132 mb (Stone, IAEA, INDC(NDS)-0833, 2021).", "The isomer shift is against CaSnO₃ or SnO₂, from the density at the nucleus by a straight line that is fitted to the measured shifts of 27 sites. How well it ranks similar crystals hasn't been tested. Any hyperfine field from the 4f moments of Ho is left out.", "Spin–orbit coupling is left out, which can move the gradients at and beside Sn. In our tests it moved some heavy elements' by next to nothing, and Bi's in Bi₂Se₃ by over half.", "The remaining notes are on the crystal's structure and ground state.", "A real form can lie above another if it is made at high pressure or temperature. DFT can also misrank two forms, as r²SCAN puts rutile above anatase, and hcp Co above bcc.", "Ho is calculated as trivalent, with its 4f electrons held in the core, so their moment and levels are left out. Its PAW file is pslibrary's, regenerated with an added f projector that was set by agreement with VASP.", "The ground state's values with spin–orbit coupling are our DFT code's without it, plus the changes that VASP finds in r²SCAN, since our DFT code can't add it with our PAW files that hold 4f electrons in the core."], "values": {"sites": {"Sn": {"isomer_shift_mm_per_s": 1.73, "quadrupole_splitting_mm_per_s": -0.85, "Vzz_1e21_V_per_m2": 10.2, "asymmetry": 0, "Vzz_axis": "along c"}}}, "structure": {"cell": {"a": 7.281, "c": 3.624}, "sites": [["Ho", "4g", 0.1742, 0.6742, 0], ["Ni", "4h", 0.38, 0.88, 0.5], ["Sn", "2b", 0, 0, 0.5]], "relaxed_in": "r²SCAN", "starting_structure": "a calculated one from the Materials Project"}, "ground_state": {"method": "r²SCAN", "program": "our DFT code", "energy_above_hull_meV_per_atom": 20, "magnetic_order_without_4f_moments": "none"}, "notes_on_the_results": {"notes": ["By Löwdin's projections, Sn's valence shell holds 1.35 s and 3.08 p electrons, of which the p orbital along the axis of Vzz holds 0.92 electrons, and the two across it 1.08 each on average. These counts move charge from anions to cations, so they compare only between sites with like neighbours, and to about 0.03 electron. In our tests an imbalance of under 0.2 electron followed the gradient poorly. In a few test crystals an s electron was worth about +3.6 mm/s of shift, and a p electron −0.4.", "The remaining notes are on the crystal's structure and ground state.", "The crystal lies 20 meV per atom above another structure of this formula, one built by analogy with a form of Ho₂Ni₂Pb, in space group Cmmm."]}, "run_times": {"this_property": ["Our DFT code, r²SCAN single point with electric field gradients (10 atoms, 2,106 k-points): 23 s on 16 vCPUs (AMD EPYC).", "Our DFT code, r²SCAN single point with electric field gradients (10 atoms, 980 k-points): 35 s on 4 vCPUs (AMD EPYC).", "Our DFT code, r²SCAN single point (10 atoms, 448 k-points): 35 s on 4 vCPUs (AMD EPYC).", "Together these used 11 vCPU-minutes."]}}